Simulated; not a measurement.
{"formula": "TaMo5", "space_group": "Cmmm", "property": "Bader charges", "method": {"name": "r²SCAN, with Bader's analysis of the density", "program": "our DFT code", "known_error": "In our tests on over 100 crystals, our DFT code's and VASP's mean charges of an element differed by 0.01 e in the median, and by about 0.3 e at most, in perchlorates, where our DFT code's match a calculation with all the electrons."}, "notes": ["Sites are numbered by element in the order of the structure's list, and are given only where an element's atoms differ by 0.05 e or more.", "A Bader charge is not an oxidation state: in a salt it's usually smaller, and in an alloy it also counts how the atoms share the space.", "Our own script averages the atoms' charges, and gives any maximum of the density on a bond between two like atoms of a non-metal or metalloid to those atoms.", "Electrons between the atoms, as in an electride, count as an atom's unless the density has a maximum there.", "The values leave out spin–orbit coupling."], "values": {"mean_charges_e": {"Ta": 0.6, "Mo": -0.12}, "charges_of_unlike_sites_e": {"Mo1": -0.03, "Mo2": -0.14, "Mo3": -0.15}, "mean_basin_volumes_Å3": {"Ta": 15.0, "Mo": 16.2}}, "structure": {"cell": {"a": 4.484, "b": 9.523, "c": 4.487}, "sites": [["Ta", "2a", 0, 0, 0], ["Mo", "2c", 0.5, 0, 0.5], ["Mo", "4i", 0, 0.331, 0], ["Mo", "4j", 0, 0.1682, 0.5]], "relaxed_in": "r²SCAN", "starting_structure": "a calculated one from the Alexandria database"}, "ground_state": {"method": "r²SCAN", "program": "our DFT code", "energy_above_hull_meV_per_atom": 7, "magnetic_order": "none"}, "notes_on_the_results": {"notes": ["The remaining notes are on the crystal's structure and ground state.", "Another structure of this formula, one from Alexandria in space group C2/m, lies 6 meV per atom below the crystal."]}, "run_times": {"this_property": ["Our DFT code, r²SCAN single point with Bader charges (6 atoms, 972 k-points): 51 s on 4 vCPUs (Intel Xeon)."]}}